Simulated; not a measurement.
{"formula": "ScSnTe", "space_group": "P4/nmm", "property": "orbital make-up of the electronic states", "method": {"name": "r²SCAN+rVV10, with Löwdin's projections of the states", "program": "our DFT code", "known_error": "In our tests on 61 crystals, our DFT code and VASP agreed within 0.05 eV on a centre and 1 point on a share nine times in ten, but another choice of orbitals often changes a share by 10 to 60% of itself, and typically moves a centre by 0.1 eV, or by 0.3 for an early metal's d and 0.7 for a metal's p."}, "notes": ["Our DFT code projects the states on free atoms' orbitals, made orthogonal by Löwdin's method, and our own script averages over energy, so counts and shares are approximate.", "A shell's centre is the mean energy of the middle 80% of its filled states, over all its element's atoms, and its marks are the means around their 10% and 90% points. Its count includes its share of the bonds, so a formally empty shell has one too.", "Energies are from the Fermi level, and states are counted down to −17 eV. A shell may have gaps between its marks, so its centre is a mean and needn't be a level. Weight in a distant band can pull a mark far out, and the centre too.", "Densities of states are of both spins, and are converged to about 5%, except beside narrow peaks and in dips. Those at the Fermi level are averaged over about 0.1 eV, so beside a steep edge they take in its tail.", "The rest of the states lies in shells that aren't named, such as most elements' outer s, or in no orbital, as between the atoms. Most metals' empty p shells aren't projected on, so their neighbours' counts and shares take in part of that weight.", "The d shell of Sc is wide enough to take in part of the neighbours' states, so its weight in the filled states and at the Fermi level can be too high.", "These states are calculated without spin–orbit coupling, which would split Sn 5p and Te 5p."], "values": {"filled_shells": {"Sc 3d": {"electrons_per_atom": 1.8, "centre_eV": -1.94, "lower_mark_eV": null, "upper_mark_eV": -0.3}, "Sn 5s": {"electrons_per_atom": 1.4, "centre_eV": -7.3, "lower_mark_eV": -10.2, "upper_mark_eV": -2.6}, "Sn 5p": {"electrons_per_atom": 2.8, "centre_eV": null, "lower_mark_eV": null, "upper_mark_eV": -0.5}, "Te 5s": {"electrons_per_atom": 1.8, "centre_eV": -11.25, "lower_mark_eV": -12.1, "upper_mark_eV": -9.1}, "Te 5p": {"electrons_per_atom": 4.5, "centre_eV": -2.88, "lower_mark_eV": -4.7, "upper_mark_eV": -1.0}}, "states_at_the_fermi_level_per_eV_per_atom": 0.47, "mean_states_per_eV_per_atom_in_ranges_from_the_fermi_level": {"−1.5 to 0 eV": 0.56, "−0.3 to 0 eV": 0.5, "0 to 0.3 eV": 0.45, "0 to 1.5 eV": 0.27}, "shares_at_the_fermi_level_percent": {"Sc 3d": 41, "Sn 5p": 32, "Te 5p": 19, "Sn 5s": 3, "the rest": 4}, "states_at_the_fermi_level_per_eV_per_atom_of_its_element": {"Sc 3d": 0.58, "Sn 5s": 0.046, "Sn 5p": 0.46, "Te 5s": 0.005, "Te 5p": 0.27}}, "structure": {"origin_choice": 2, "cell": {"a": 4.076, "c": 8.995}, "sites": [["Sc", "2c", 0.25, 0.25, 0.2788], ["Sn", "2a", 0.75, 0.25, 0], ["Te", "2c", 0.25, 0.25, 0.6234]], "relaxed_in": "r²SCAN+rVV10", "starting_structure": "a calculated one from the Alexandria database"}, "ground_state": {"method": "r²SCAN+rVV10", "program": "our DFT code", "energy_above_hull_meV_per_atom": 83, "magnetic_order": "none"}, "notes_on_the_results": {"notes": ["Part of Sn 5p lies far down, among the s bands, which pull its lower mark down to −8.1 eV, and can pull its centre too, which comes out at −2.99 eV, so neither is given as a value.", "Part of Sc 3d lies far down, among the s bands, which pull its lower mark down to −6.5 eV, so that isn't given as a value.", "Within 1.5 eV of the Fermi level the density of states, per eV and atom and averaged over about 0.1 eV, is highest (0.89) at −0.70 eV. It stays above half of that from −1.08 to +0.23 eV. Within 1.5 eV of the Fermi level it is lowest (0.16) at +0.65 eV."]}, "run_times": {"this_property": ["Our DFT code, r²SCAN+rVV10 single point with density of states (6 atoms, 324 k-points, 2,048-point k-mesh for the density of states): 13 s on 16 vCPUs (AMD EPYC)."]}}